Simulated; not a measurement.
{"formula": "Ti2P", "space_group": "Pnma", "property": "optical response and colour of a metal", "method": {"name": "r²SCAN", "program": "dft", "known_error": "In our tests on 21 metals, its reflectance near 633 nm missed the measured one by 4 percentage points in the median, but by 19 to 28 in copper, TiN and AuAl₂, and in an earlier test by 38 in VN."}, "notes": ["The spectrum is that of independent particles, without local fields or spin–orbit coupling. The free electrons' damping isn't calculated, but taken as 0.1 eV. The transitions between bands are smeared by 0.1 eV, and their lifetimes, which would smooth peaks and dips, are left out.", "A reflectance is a flat surface's at normal incidence, and the colour is that of its mirror reflection in daylight. They and ε are means over polarisations. The film is free-standing and has that mean ε, and the sunlight is AM1.5G. The sphere is far smaller than the wavelength, and a value for a range is a mean over photon energy.", "The lowest plasmon is taken as the first energy at which ε₁ rises through zero with an ε₂ under 2, or under 5 if that zero is sharp. The strongest peak of energy loss can lie far higher. Over 8 eV ε₁ often grazes zero, so the plasmon can be many eV wide, and another zero could have counted. Its energy hasn't been tested against measurement."], "structure": {"cell": {"a": 6.459, "b": 3.435, "c": 7.95}, "sites": [["Ti", "4c", 0.0396, 0.25, 0.1704], ["Ti", "4c", 0.1381, 0.25, 0.5636], ["P", "4c", 0.2519, 0.25, 0.8631]], "relaxed_in": "r²SCAN", "starting_structure": "a calculated one from the Open Quantum Materials Database"}, "values": {"unscreened_plasma_energy_of_free_electrons_eV": 2.97, "least_unscreened_plasma_energy_over_polarisations_eV": 2.51, "polarisation_of_plasmon_and_onset": "along b", "lowest_plasmon_eV": 19.65, "interband_onset_eV": null, "reflectance_percent": {"450 nm": 50, "550 nm": 49, "633 nm": 53, "650 nm": 53}, "permittivity_at_633_nm": {"ε1": 1.5, "ε2": 20}, "interband_ε2": {"0.5 eV": 62, "0.75 eV": 39, "1 eV": 31, "1.25 eV": 31, "1.5 eV": 26, "2 eV": 20, "3 eV": 15, "5 eV": 9.4}, "colour_CIELAB": {"L*": 76, "a*": 3, "b*": 0, "C*": 3}, "sunlight_absorbed_by_an_opaque_piece_percent": 45, "daylight_through_a_10_nm_film_percent": 25, "width_of_hyperbolic_range_eV": 0.0, "absorption_of_a_small_sphere_in_water_um2_per_um3": {"400 to 700 nm": 14, "700 to 1350 nm": 5.0}, "mean_interband_ε2_from_800_to_2500_nm": 36}, "ground_state": {"method": "r²SCAN", "program": "dft", "energy_above_hull_meV_per_atom": 0, "magnetic_order": "none"}, "notes_on_the_results": {"notes": ["The free electrons' plasma energy is 2.97 eV (2.5 along a, 3.3 along b and 3.0 along c). The plasmon is given for light polarised along b, where the crystal conducts best. That polarisation's ε₁ first rises through zero at 0.78 eV, but with an ε₂ of 35 that is too damped to count as a plasmon. The lowest zero that is sharp, or has little loss, is the plasmon at 19.65 eV.", "Up to 8 eV, the mean ε₂ of the transitions between bands has a local peak of 11 at 5.5 eV. For light polarised along b, the ε₂ of the transitions between bands is already over 1 at 0.3 eV, the lowest energy that is looked at, so no onset is given. A clear window, in which it stays under 1 just above the plasmon, is looked for only where the plasmon lies under 5 eV.", "Between 0.5 and 5 eV, a small sphere of it in water absorbs with its most prominent peak at 4.32 eV, where its cross-section for each volume is 46 μm² per μm³ and ε is −0.82 + 7.7i for the polarisation that absorbs most. The sphere's plasmon needs ε₁ near −3.5 and a small ε₂.", "From 2.71 eV to 3.52 eV, ε₁ is negative for one polarisation and positive for another, and that is the widest of several such stretches. But to count as hyperbolic it has to be larger in size than ε₂ in both, and no such range is 0.05 eV wide. Within that stretch it comes nearest at 2.83 eV, where ε is −2.5 + 18i along a, 1.4 + 16i along b and 2.0 + 15i along c."]}, "run_times": {"this_property": ["r²SCAN single point with independent-particle optics (12 atoms, 320 k-points, 160-point k-mesh for the optics, 155 bands, k·p interpolation between the k-points): 48 s on 4 vCPUs (AMD EPYC)."]}}